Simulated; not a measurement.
{"formula": "Ti2GeSi3", "space_group": "Pmmn", "property": "a calculation that gave no result", "of": {"calculation": "a search for hops corrected by DFT", "settings": {"ion": "Si", "by": "interstitial", "directions": 1}}, "method": {"name": "a search for hops corrected by DFT, for the crystal as relaxed in r²SCAN", "program": "UPET 0.3.1, and the DFT code"}, "structure": {"origin_choice": 2, "cell": {"a": 3.553, "b": 3.582, "c": 13.816}, "sites": [["Ti", "2a", 0.25, 0.25, 0.1443], ["Ti", "2b", 0.25, 0.75, 0.3567], ["Ge", "2a", 0.25, 0.25, 0.8074], ["Si", "2a", 0.25, 0.25, 0.4999], ["Si", "2b", 0.25, 0.75, 0], ["Si", "2b", 0.25, 0.75, 0.6856]], "relaxed_in": "r²SCAN", "starting_structure": "an ordered model of a disordered alloy, made by putting other elements into a structure from the Materials Project or the Crystallography Open Database and relaxing it with the learned potential PET-OMat"}, "ground_state": {"method": "r²SCAN", "program": "dft", "energy_above_hull_meV_per_atom": 38, "magnetic_order": "none"}, "notes_on_the_results": {"notes": ["No barrier is given for interstitial Si, since one candidate hop's saddle wasn't reached or wasn't sought, and the learned potential's rough energy halfway along it leaves open that this hop gives a lower path. The search ran in the learned potential PET-OMat, in a supercell of 96 atoms that repeats every 10.1 Å, with the crystal's lattice held. The interstitial is neutral, since the crystal is a metal. As the potential relaxes it, without DFT, the interstitial can rest in several forms. Form A is at (0.75, 0.25, 0.44), with 5 Si at 2.22 to 2.26 Å and 5 Ti at 2.72 Å. Form B, which is 0.06 eV higher, is at (0.25, 0.25, 0.94), with 4 Si at 2.25 Å and 1 Ge at 2.28 Å. In r²SCAN, with the potential's correction for the cell's size, form A is the lowest, and form B is 0.10 eV higher. Energies are counted from the interstitial's lowest form, and the potential's values, with the same correction for the cell's size, are in brackets. Those, and the lengths of the hops, come from structures that the potential relaxed and DFT didn't. The interstitial's hop calculated in r²SCAN is one from form A to form A, in which 2 atoms move together, by 1.96 and 1.95 Å, with its saddle at 0.83 eV (0.88). The potential's own energies, on structures that it relaxed and DFT didn't, give 0.88 eV. Taken as they stand, DFT's give a path along a at 0.83 eV, which includes −0.12 eV for the cell's size, from structures that the potential relaxed and DFT didn't. That figure fails a check, so it may be far off, and doesn't count as a value. Within one search, any second potential only recalculates the energies, with no atom moved, and its figures aren't given here."]}, "run_times": {"this_calculation": ["The learned potential PET-MAD, relaxations and nudged elastic bands for an interstitial's hops (97 atoms, at least 26 paths, minima and saddles relaxed again with 289 atoms): 92 min on 16 vCPUs (Intel Xeon).", "The learned potential PET-OMat, relaxations and nudged elastic bands for an interstitial's hops (97 atoms, at least 29 paths, minima and saddles relaxed again with 289 atoms): 95 min on 16 vCPUs (AMD EPYC).", "The learned potential PET-OMat, finite-difference Hessian to precondition DFT's steps, 3 runs (97 atoms): 68 to 71 s each on 4 vCPUs (AMD EPYC), summing to 3.5 min.", "r²SCAN single point, 6 runs (97 atoms, 36 k-points): 75 to 90 s each on 16 vCPUs (AMD EPYC), summing to 8.1 min.", "Together these used 52 vCPU-hours."]}}